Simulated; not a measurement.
{"formula": "Ta2V3Cr", "space_group": "R-3m", "property": "orbital make-up of the electronic states", "method": {"name": "r²SCAN, with Löwdin's projections of the states", "program": "our DFT code", "known_error": "In our tests on 61 crystals, our DFT code and VASP agreed within 0.05 eV on a centre and 1 point on a share nine times in ten, but another choice of orbitals often changes a share by 10 to 60% of itself, and typically moves a centre by 0.1 eV, or by 0.3 for an early metal's d and 0.7 for a metal's p."}, "notes": ["Our DFT code projects the states on free atoms' orbitals, made orthogonal by Löwdin's method, and our own script averages over energy, so counts and shares are approximate.", "A shell's centre is the mean energy of the middle 80% of its filled states, over all its element's atoms, and its marks are the means around their 10% and 90% points. Its count includes its share of the bonds, so a formally empty shell has one too.", "Energies are from the Fermi level, and states are counted down to −17 eV. A shell may have gaps between its marks, so its centre is a mean and needn't be a level. Weight in a distant band can pull a mark far out, and the centre too.", "Densities of states are of both spins, and are converged to about 5%, except beside narrow peaks and in dips. Those at the Fermi level are averaged over about 0.1 eV, so beside a steep edge they take in its tail.", "The rest of the states lies in shells that aren't named, such as most elements' outer s, or in no orbital, as between the atoms. Most metals' empty p shells aren't projected on, so their neighbours' counts and shares take in part of that weight.", "These states are calculated without spin–orbit coupling, which would split Ta 5d."], "values": {"filled_shells": {"Ta 5d": {"electrons_per_atom": 4.0, "centre_eV": -1.56, "lower_mark_eV": -3.4, "upper_mark_eV": -0.4}, "V 3d": {"electrons_per_atom": 4.0, "centre_eV": -1.32, "lower_mark_eV": -3.2, "upper_mark_eV": -0.3}, "Cr 3d": {"electrons_per_atom": 5.3, "centre_eV": -1.38, "lower_mark_eV": -3.1, "upper_mark_eV": -0.5}}, "states_at_the_fermi_level_per_eV_per_atom": 0.4, "mean_states_per_eV_per_atom_in_ranges_from_the_fermi_level": {"−1.5 to 0 eV": 1.93, "−0.3 to 0 eV": 1.23, "0 to 0.3 eV": 0.26, "0 to 1.5 eV": 0.73}, "shares_at_the_fermi_level_percent": {"V 3d": 52, "Ta 5d": 20, "Cr 3d": 9, "the rest": 19}, "states_at_the_fermi_level_per_eV_per_atom_of_its_element": {"Ta 5d": 0.24, "V 3d": 0.42, "Cr 3d": 0.23}}, "structure": {"cell": {"a": 5.021, "c": 12.039}, "sites": [["Ta", "6c", 0, 0, 0.3748], ["V", "9d", 0.5, 0, 0.5], ["Cr", "3a", 0, 0, 0]], "relaxed_in": "r²SCAN", "starting_structure": "a calculated one from the Alexandria database"}, "ground_state": {"method": "r²SCAN", "program": "our DFT code", "energy_above_hull_meV_per_atom": 0, "magnetic_order": "none"}, "notes_on_the_results": {"notes": ["Within 1.5 eV of the Fermi level the density of states, per eV and atom and averaged over about 0.1 eV, is highest (3.12) at −1.00 eV. It stays above half of that from −1.48 to −0.23 eV. Within 1.5 eV of the Fermi level it is lowest (0.24) at +0.15 eV."]}, "run_times": {"this_property": ["Our DFT code, r²SCAN single point with density of states (6 atoms, 9×9×9 k-mesh, 16×16×16 k-mesh for the density of states): 13 s on 16 vCPUs (AMD EPYC)."]}}